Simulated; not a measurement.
{"fragment": "CH3CHCH", "formula": "C3H5", "face": "θ-CuAl₂(101)", "about": "Part of a network of reactions for the thermal atomic layer deposition of CuAl2 on itself. The slab was cut from the crystal at rev-vdW-DF2's lattice (a = 6.044, c = 4.870 Å), and is 6.3 Å thick, with its lowest 42% of atoms held and Al and Cu outermost. In rev-vdW-DF2 its surface energy is 20% above that of the lowest face that was tried, (001), at chemical potentials midway between those of the film's equilibria with its two neighbouring solids. In rev-vdW-DF2's tests of this slab with Cl, CO and an adatom, a finer k-mesh than the energies' moved an energy of adsorption by up to 0.03 eV (2.5%), a wider cell (where the site was the same) by 0.01 eV (1.1%), and more held layers by 0.11 eV (10.4%), where the percentages are of those energies' mean size. By rev-vdW-DF2's static energies this ending would take up more Al even at the film's Al-poor limit, so a lone fragment here binds to a face that would probably be partly covered. The film is taken to be this form of the crystal, though it may grow in another, or be amorphous.", "method": "Plane-wave PAW DFT. rev-vdW-DF2 made the structures and vibrations, from starts that learned potentials proposed, and r²SCAN+rVV10, optB88-vdW and RPBE are single points on those structures. optB88-vdW is close kin to rev-vdW-DF2, so their agreement shows little, and RPBE has no dispersion, so it binds large fragments too weakly. A star marks what is adsorbed. Each fragment is alone in its cell on a clean face, where a film that grows is crowded and rough. Energies are electronic, with no zero-point energy unless they say so. The slab is Al48Cu24, with its lowest 30 atoms held, in a cell of 1.41 nm² by 22.5 Å, with a dipole correction. Its k-mesh is 2×2 shifted for structures and 3×3 shifted for energies, which are extrapolated from a Gaussian smearing of 0.2 eV. Each energy had a search for lower electronic states. rev-vdW-DF2's also tested for a magnet, and the other methods have spin only where it found one. Free molecules and solids were relaxed in rev-vdW-DF2 too, in cells and meshes of their own, and each method has one cutoff for them and the slab. Atoms count as bonded within 1.22 times the sum of their covalent radii plus 0.1 Å, and hollows of different stacking aren't told apart. Wavenumbers are with the slab held still, so by the reduced mass the stretch of a bond to one of its atoms is too low, by up to about half where that atom is much the lighter.", "search": "The learned potential PET-MAD relaxed 112 starts, which were made by docking it at random sites. It then tried 64 changes to the lowest. Another learned potential relaxed 144 more starts. DFT relaxed 5 of the proposed structures.", "known_errors": ["Against 9 binding energies of H, O and small molecules on Ru, Rh and Ir, derived from measurements, the mean absolute error was 0.33 eV (29% of the mean size) in rev-vdW-DF2, 0.49 (43%) in r²SCAN+rVV10, 0.33 (29%) in optB88-vdW and 0.29 (25%) in RPBE. In rev-vdW-DF2, all of them were too strong. RPBE's error is mostly that of NH₃ and two alkanes, which it binds too weakly or not at all. In rev-vdW-DF2, 7 differences between them of over 0.2 eV (0.61 on average) were 25% off, and 100% had the right sign. So rev-vdW-DF2 missed our pass mark (0.2 eV and 25%, with differences under 50% off and 85% right in sign). Trends between faces are barely tested. No measured case had a halogen, a precursor or a large ligand, or was on Mo or a compound.", "A random 75 early fragments were searched again, about three times as hard and from another seed. In rev-vdW-DF2 that found a state over 0.1 eV lower (3% of a mean formation energy) in 6 of them, by at most 0.8 eV. The larger ones among them had had about 50 to 65 starts on PET-MAD, where later ones have 112."], "formation_energy_eV": {"reaction": "3 CH4(g) → CH3CHCH* + 3.5 H2(g)", "rev-vdW-DF2": 2.45, "r²SCAN+rVV10": 2.6, "optB88-vdW": 2.39, "RPBE": 3.27, "range": "0.88 eV, 33% of their mean size (0.21 eV without RPBE)", "signs": "agree"}, "in_rev-vdW-DF2": {"bonded": "C to 1 Al and 1 Cu; C to 1 Cu", "bonds_to_the_slab_Å": {"C1–Al(s)": [1.98], "C1–Cu(s)": [2.18], "C3–Cu(s)": [2.35]}, "own_bonds_Å": {"C1–H2": 1.1, "C1–C3": 1.38, "C3–H4": 1.1, "C3–C5": 1.5, "C5–H6": 1.1, "C5–H7": 1.1, "C5–H8": 1.1}, "bader_charge_e": -0.74, "bader_charges_e": {"C1": -0.76, "H2": 0.02, "C3": -0.08, "H4": 0.01, "C5": 0.03, "H6": 0.01, "H7": 0.01, "H8": 0.02}, "work_function_eV": {"clean": 4.6, "with_it": 4.28}, "d_band_centre_of_the_bonded_atoms_when_clean_eV": -3.3, "largest_move_of_a_slab_atom_Å": 0.21, "wavenumbers_cm-1": "41 87 159 194 255 277 340 588 729 901 958 1003 1036 1182 1270 1350 1414 1424 1497 2927 2965 2977 2980 3021", "poses_and_their_eV_above_it_on_the_structures_mesh": [["C to 1 Al and 1 Cu; C to 1 Cu", 0.0], ["C to 1 Al and 1 Cu", 0.08], ["C to 1 Al and 1 Cu", 0.11], ["C to 1 Al and 1 Cu; C to 1 Cu", 0.27]], "structure_Å": "C1 0.00 0.00 1.41; H2 0.90 0.40 1.91; C3 -0.47 -1.20 1.89; H4 -1.43 -1.58 1.53; C5 0.11 -1.96 3.05; H6 0.13 -3.05 2.85; H7 1.13 -1.63 3.28; H8 -0.52 -1.81 3.94; Cu(s) 0.59 -1.34 -0.20; Al(s) -0.85 1.00 -0.06"}, "run_times": ["a search for a fragment's poses with the learned potential PET-MAD (80 atoms): 469 s on 16 vCPUs (AMD EPYC).", "relaxations with a learned potential, and not DFT (80 atoms): 25 s on one shared H100.", "rev-vdW-DF2 relaxation of a slab, 6 runs (72 to 80 atoms): 53 to 132 s each on 16 vCPUs (AMD EPYC, Intel Xeon).", "rev-vdW-DF2 single point on a slab, with a search for lower electronic states, 4 runs (72 to 80 atoms): 18 to 379 s each on 16 vCPUs (AMD EPYC, Intel Xeon).", "r²SCAN+rVV10 single point on a slab, with a search for lower electronic states, 2 runs (72 to 80 atoms): 135 to 152 s each on 16 vCPUs (AMD EPYC, Intel Xeon).", "optB88-vdW single point on a slab, with a search for lower electronic states, 2 runs (72 to 80 atoms): 28 to 46 s each on 16 vCPUs (AMD EPYC).", "RPBE single point on a slab, with a search for lower electronic states, 2 runs (72 to 80 atoms): 21 to 31 s each on 16 vCPUs (AMD EPYC).", "rev-vdW-DF2 force constants of an adsorbate by finite differences in the DFT code, 2 runs (80 atoms): 259 to 301 s each on 16 vCPUs (AMD EPYC)."]}